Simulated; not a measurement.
{"formula": "Cs3Ce2ScTe6", "space_group": "C2/m", "property": "band gap", "method": {"name": "HSE06, without phonons or spin–orbit coupling", "program": "dft", "known_error": "We have no test on such magnets, and in our tests on 44 magnetic insulators of 3d metals HSE06 missed the measured gap by 0.7 eV on average."}, "notes": ["Spin–orbit coupling, which is left out, splits a partly filled f shell, and may change this gap markedly.", "Coordinates of k are in the reciprocal axes of the conventional cell.", "The remaining notes are on the crystal's structure and ground state.", "r²SCAN leaves the 4f electron of trivalent Ce at the Fermi level, which can make an insulator a metal. A partly filled 4f shell has several states in r²SCAN, and a calculation can end in one that is up to 0.1 eV per atom above the lowest.", "r²SCAN+rVV10 can choose the wrong magnetic order, or give one to a crystal that really has none."], "structure": {"cell": {"a": 7.915, "b": 13.703, "c": 9.215, "beta": 106.66}, "sites": [["Cs", "2a", 0, 0, 0], ["Cs", "4g", 0, 0.3262, 0], ["Ce", "4h", 0, 0.1659, 0.5], ["Sc", "2d", 0, 0.5, 0.5], ["Te", "4i", 0.2515, 0, 0.6939], ["Te", "8j", 0.22, 0.3433, 0.6902]], "relaxed_in": "r²SCAN+rVV10", "starting_structure": "a calculated one from the Alexandria database"}, "values": {"band_gap_eV": 2.01, "gap_type": "indirect", "valence_top_at": "Γ", "conduction_bottom_at": "zone-boundary point k = (0, 1, 0)", "least_direct_gap_eV": 2.49, "least_direct_gap_at": "zone-boundary point k = (0.5, 0.5, −0.5)", "band_gap_with_spin_orbit_eV": null}, "ground_state": {"method": "r²SCAN+rVV10", "program": "dft", "energy_above_hull_meV_per_atom": 15, "band_gap_eV": 0.93, "band_gap_with_spin_orbit_eV": 0.87, "magnetic_order": "antiferromagnetic"}, "notes_on_the_results": {"notes": ["HSE06 with spin–orbit coupling isn't set up here for magnets. The change that the coupling makes in r²SCAN+rVV10 would leave a gap of 1.95 eV, but what it does to this partly filled shell there needn't hold in HSE06."]}, "run_times": {"this_property": ["HSE06 single point with band energies (12 atoms, 18 k-points, bands at 4 k-points, spin-polarised): 12 min on 16 vCPUs (Intel Xeon)."]}}